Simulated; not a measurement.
{"formula": "BaGd2O4", "space_group": "Pnma", "property": "vacancy", "of": {"defect": "O vacancy", "site": ["O", "4c", 0.3817, 0.25, 0.5187], "charge": 0}, "method": {"name": "r²SCAN supercell, relaxed in a fixed cell", "program": "dft", "known_error": "In 25 pure metals the vacancy's energy was 0.3 eV from the measured one on average and up to 1.1 eV off, and O's in twelve oxides 0.8 eV and up to 1.9; no alloy or metallic compound was checked, and of magnetic compounds only two oxides, whose O vacancies were 0.3 and 0.9 eV too high."}, "notes": ["It is in an antiferromagnetic supercell of 84 atoms that repeats every 10.5 Å.", "In the compound the chemical potential of O is at most its element's, and wherever it is lower, the vacancy costs less by as much.", "Only the neutral defect was calculated, though in a crystal with a gap a charged one may cost less.", "An element's sites are numbered in the order in which the structure lists them.", "The remaining notes are on the crystal's structure and ground state.", "The gap in r²SCAN is typically 20 to 30% too narrow, by our tests.", "r²SCAN can choose the wrong magnetic order, or give one to a crystal that really has none."], "values": {"formation_energy_with_its_atom_put_in_its_element_eV": 6.85, "the_same_with_no_atom_moved_eV": 6.98, "element_as": "O₂ molecules", "change_of_net_moment_muB": 0.0}, "structure": {"cell": {"a": 10.499, "b": 3.514, "c": 12.26}, "sites": [["Ba", "4c", 0.2475, 0.25, 0.1484], ["Gd", "4c", 0.0759, 0.25, 0.3887], ["Gd", "4c", 0.0773, 0.25, 0.8898], ["O", "4c", 0.071, 0.25, 0.575], ["O", "4c", 0.2897, 0.25, 0.836], ["O", "4c", 0.3817, 0.25, 0.5187], ["O", "4c", 0.4826, 0.25, 0.2829]], "relaxed_in": "r²SCAN", "starting_structure": "a calculated one from the Materials Project"}, "ground_state": {"method": "r²SCAN", "program": "dft", "energy_above_hull_meV_per_atom": 0, "magnetic_order": "antiferromagnetic"}, "notes_on_the_results": {"notes": ["Of the sites that DFT relaxed, the cheapest is O3.", "Relaxing moves the nearest atoms: 3 Gd by 0.07 Å outwards on average; 2 Ba by 0.06 Å outwards on average.", "The crystal's gap in r²SCAN is 3.64 eV, and the vacancy leaves 2.0 electrons in it, about 3.2 eV above the valence band.", "A learned potential (PET-OMat) gave DFT its first guesses, and found no other low minimum by pushing the atoms around this vacancy. Also relaxed: O2, 0.02 eV higher (its largest move is Gd's 0.07 Å and its highest filled level lies about 2.9 eV above the valence band); O1, 0.05 eV higher (its largest move is Gd's 0.08 Å and its highest filled level lies about 3.2 eV above the valence band); O4, 0.11 eV higher (its largest move is Gd's 0.07 Å and its highest filled level lies about 3.2 eV above the valence band).", "The remaining notes are on the crystal's structure and ground state.", "An estimate puts this formula's other structure higher. It rests on a stored DFT result in the DFT code's r²SCAN."]}, "run_times": {"this_property": ["The learned potential PET-OMat, relaxations of a supercell with a vacancy (83 atoms, 4 defect positions): 33 s on 16 vCPUs (Intel Xeon).", "r²SCAN relaxation in a fixed cell, 5 runs (4 k-points, spin-polarised): from 52 s (84 atoms, 4 steps) to 2.0 min (83 atoms, 6 steps) on 16 vCPUs (AMD EPYC), summing to 7.5 min.", "r²SCAN single point, 9 runs (spin-polarised): from 41 s (28 atoms, 81 k-points) to 5.2 min (83 atoms, 3×3×3 k-mesh) on 16 vCPUs (AMD EPYC), summing to 23 min.", "r²SCAN single point (28 atoms, 12 k-points, spin-polarised): 44 s on 4 vCPUs (AMD EPYC).", "Together these used 8.2 vCPU-hours.", "Its runs, timed or not, include those on the perfect crystal, but not any shared ones behind its element's energy."]}}